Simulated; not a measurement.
{"formula": "RhPdP", "space_group": "F-43m", "property": "relaxed structure and formation energy", "method": {"name": "r²SCAN", "program": "dft", "known_error": "On compounds other than oxides and halides in our tests, it missed measured formation enthalpies by 0.06 eV per atom and volumes by 1.6% on average. Its competing phases and elements may have used any of our builds. Put on one zero, their energies agreed within 0.13 meV per atom in nine of ten, but about one magnetic run in fifty ended in another state."}, "notes": ["A learned potential took the relaxation's first steps, and DFT finished it. No distortion of lower symmetry was looked for, except any that an order of spins or orbitals brings, so the crystal may be unstable against one.", "The hull is built from a list of measured and predicted phases of these elements, in the same method. Most of those were relaxed by a learned potential and then loosely by DFT, which in a few left the potential's cell as it was.", "In our tests the cohesive energies of 22 transition metals missed by 0.4 eV per atom on average, and a compound carries its elements' errors in proportion.", "The states at the Fermi level are averaged over about 0.1 eV.", "The formation energy is relative to fcc Rh, fcc Pd (ferromagnetic in r²SCAN, unlike the real metal; the moments lower that metal by about 10 meV per Pd atom) and black P (measured enthalpies usually start from red P or else from white P, which lies higher)."], "values": {"formation_energy_eV_per_atom": -0.624, "energy_above_hull_meV_per_atom": 74, "cohesive_energy_eV_per_atom": 4.93, "band_gap_eV": 0.0, "states_at_fermi_level_per_eV_per_atom": 0.54, "unenhanced_sommerfeld_coefficient_mJ_per_K2_per_mol_of_atoms": 1.26, "density_g_per_cm3": 9.16, "volume_Å3_per_atom": 14.52, "magnetic_order": "none", "dimensions_of_bonding": 3, "is_polar": false, "nearest_neighbours_Å": {"Pd–P": 2.42, "Rh–P": 2.42}, "neighbours": {"Rh": "4 P at 2.42 Å and 6 Pd at 2.79 Å [RhP₄ tetrahedron]", "Pd": "4 P at 2.42 Å and 6 Rh at 2.79 Å [PdP₄ tetrahedron]", "P": "4 Rh at 2.42 Å and 4 Pd at 2.42 Å [PRh₄Pd₄ cube]"}, "shortest_distances_of_other_pairs_Å": {"Rh–Rh": 3.95, "Pd–Pd": 3.95}, "lowest_mixture_of_other_formulas": [{"formula": "Pd3P", "space_group": "Pnma", "share_of_atoms": 0.444, "formation_energy_eV_per_atom": -0.509, "structure_is_from": "the Materials Project"}, {"formula": "Rh2P", "space_group": "Fm-3m", "share_of_atoms": 0.444, "formation_energy_eV_per_atom": -0.844, "structure_is_from": "the Materials Project"}, {"formula": "RhP2", "space_group": "P2_1/c", "share_of_atoms": 0.111, "formation_energy_eV_per_atom": -0.741, "structure_is_from": "the Materials Project"}], "energy_above_that_mixture_meV_per_atom": 60}, "structure": {"cell": {"a": 5.586}, "sites": [["Rh", "4a", 0, 0, 0], ["Pd", "4b", 0.5, 0.5, 0.5], ["P", "4c", 0.25, 0.25, 0.25]], "relaxed_in": "r²SCAN", "before_relaxation": {"source": "a calculated one from the Alexandria database", "space_group": "F-43m", "cell": {"a": 5.631}, "sites": [["Rh", "4a", 0, 0, 0], ["Pd", "4b", 0.5, 0.5, 0.5], ["P", "4c", 0.25, 0.25, 0.25]]}}, "notes_on_the_results": {"notes": ["Through its 4 P, Rh shares edges with 6 Pd, and corners with 12 Rh (Rh–P–Rh 109°) and 4 Pd. Through its 4 P, Pd shares edges with 6 Rh, and corners with 4 Rh and 12 Pd (Pd–P–Pd 109°).", "The crystal lies 74 meV per atom above another structure of this formula, one built by analogy with a form of NbRhP, in space group Pnma. That structure has a formation energy of −0.698 eV per atom and 13.8 Å³ per atom, and is listed with 12 atoms in its primitive cell. On its own mesh of k-points, that structure's gap is zero in r²SCAN.", "No lower state came from starting with parallel or opposed spins."]}, "run_times": {"relaxation_and_ground_state": ["The learned potential PET-MAD, first guess at the structure, which DFT may not use (3 atoms): 12 s on 4 vCPUs (AMD EPYC).", "r²SCAN single point, 8 runs: from 4 s (3 atoms, 1,024 k-points, light settings) to 22 s (6 atoms, 512 k-points, spin-polarised, light settings) on 4 vCPUs (Intel Xeon), summing to 80 s.", "r²SCAN relaxation, 2 runs (3 atoms): 8 s (1,024 k-points, 4 steps) and 16 s (17×17×17 k-mesh, 5 steps) on 4 vCPUs (Intel Xeon).", "r²SCAN single point with band energies (3 atoms, 1,024 k-points, bands at 177 k-points): 13 s on 4 vCPUs (Intel Xeon).", "Together these used 8.6 vCPU-minutes."]}}